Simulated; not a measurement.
{"formula": "CoPO4", "space_group": "Pna2_1", "property": "magnetic ordering temperature, exchange couplings and magnons", "method": {"name": "r²SCAN+U (U = 2.3 eV on Co) fit to collinear orders' energies, with a classical Monte Carlo", "program": "The DFT code and UppASD 6.0.2", "known_error": "On oxides and fluorides with a U it was mostly too low, and came within a quarter of the measured ordering temperature for 7 of 9 in our first test but only 1 of 11 in a second, where it gave 0.1 to 2 times the measured one, and it was far too high for a ferromagnetic iodide."}, "notes": ["The couplings are from the energies of collinear orders, with the relaxed crystal held. 14 runs were made, in cells of up to 48 atoms. The k-meshes have 16 to 45 points.", "The magnons are from linear spin-wave theory without anisotropy.", "The Curie–Weiss temperature is much rougher than an ordering temperature, and can have the wrong sign where couplings compete.", "A coupling's neighbours are the number of such pairs that an atom of its first site has, on average.", "With the same couplings, quantum spins S would have mean-field and Curie–Weiss temperatures (S + 1)/S times as large as these classical ones.", "With a U the couplings and magnons may still be too strong. Classical spins order too low, which can hide that in the temperature.", "The remaining notes are on the crystal's structure and ground state.", "In our tests on oxides, the gap in r²SCAN with a U missed measured ones by 0.5 eV on average, and was about as often too wide as too narrow.", "r²SCAN+U can choose the wrong magnetic order, or give one to a crystal that really has none."], "caution": "The crystal's structure or ground state is in some doubt; see the notes after the results.", "structure": {"cell": {"a": 10.265, "b": 7.565, "c": 5.016}, "sites": [["Co", "4a", 0.1055, 0.1926, 0], ["P", "4a", 0.172, 0.9646, 0.4915], ["O", "4a", 0.0715, 0.8164, 0.5468], ["O", "4a", 0.1363, 0.1337, 0.6427], ["O", "4a", 0.176, 0.0043, 0.1919], ["O", "4a", 0.1934, 0.3963, 0.0791]], "relaxed_in": "r²SCAN+U (U = 2.3 eV on Co)", "starting_structure": "a calculated one from the Materials Project"}, "values": {"neel_temperature_K": 43, "mean_field_temperature_K": 75, "curie_weiss_temperature_K": -98, "model_keeps_the_order": true, "magnon_bandwidth_meV": 12, "fastest_magnon_speed_km_per_s": 4.4, "slowest_magnon_speed_km_per_s": 2.7, "mean_spins_with_what_they_induce_μB": {"Co": 4.0}, "chief_couplings": [{"pair": "Co–Co", "distance_Å": 4.41, "neighbours": 2, "spins": "opposed", "J_meV": -6.31}, {"pair": "Co–Co", "distance_Å": 5.02, "neighbours": 2, "spins": "parallel", "J_meV": 0.19}, {"pair": "Co–Co", "distance_Å": 5.21, "neighbours": 2, "spins": "parallel", "J_meV": -1.72}, {"pair": "Co–Co", "distance_Å": 5.42, "neighbours": 2, "spins": "opposed", "J_meV": -3.73}, {"pair": "Co–Co", "distance_Å": 5.42, "neighbours": 2, "spins": "opposed", "J_meV": -1.16}, {"pair": "Co–Co", "distance_Å": 5.71, "neighbours": 2, "spins": "opposed", "J_meV": 0.02}]}, "ground_state": {"method": "r²SCAN+U", "program": "dft", "energy_above_hull_meV_per_atom": 69, "magnetic_order": "antiferromagnetic"}, "notes_on_the_results": {"notes": ["They are fitted to E = −Σ J e·e over pairs of unit vectors, so a positive J favours parallel spins. There are 7 couplings, out to 7.2 Å, which take in those of longer bonds. Of the couplings, 1 is too small to tell from none, and taken as none. The fit has no separate term for one bond within that reach, at 7.23 Å, so its coupling is either missing or taken in by others. The fit misses the energies by 0.02 meV per spin, where those energies span 22 meV per spin.", "All of one atom's couplings add up to: Co +19.3 meV. In such a sum each counts as positive where it favours this order. In the model, parallel spins lie 22 meV per spin above this order, with the structure held.", "In the model this order is stable against every small turn, so no spiral, canting or other order lies lower.", "The remaining notes are on the crystal's structure and ground state.", "Another structure of this formula, one from the Materials Project in space group Cmcm, lies 54 meV per atom below the crystal.", "Another structure of this formula, one from the Materials Project in space group Pnma, lies 47 meV per atom below the crystal."]}, "run_times": {"this_property": ["r²SCAN+U single point, 13 runs (spin-polarised): from 11 s (24 atoms, 45 k-points) to 75 s (48 atoms, 3×3×3 k-mesh) on 16 vCPUs, summing to 6.9 min.", "r²SCAN+U single point (24 atoms, 45 k-points, spin-polarised): 55 s on 4 vCPUs (Intel Xeon).", "UppASD, classical Heisenberg Monte Carlo temperature scan with the model's ground state and spin waves (4 spins and 24 couplings per cell, supercells of some thousands of spins): 13 s on 16 vCPUs (Intel Xeon).", "Together these used 2.0 vCPU-hours."]}}